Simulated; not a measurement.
{"formula": "TlPuSiS4", "space_group": "P-1", "property": "refractive index and optical absorption", "method": {"name": "r²SCAN+rVV10 by independent particles, moved to HSE06's gap, without excitons, local fields, phonons or spin–orbit coupling", "program": "dft", "known_error": "We have no test on magnets, and in our tests on 54 other crystals with direct gaps over 1.2 eV, it missed the refractive index measured below the gap by 3% on average."}, "notes": ["Spin–orbit coupling, which is left out, splits a partly filled f shell, and may change the gap and this spectrum markedly.", "The onsets share the error of HSE06's gap. We have no test on such magnets, and in our tests on four magnetic dioxides of actinides HSE06 missed the measured gap by 0.3 eV on average.", "The remaining notes are on the crystal's structure and ground state.", "A partly filled 5f shell has several states in r²SCAN, and a calculation can end in one that is up to 0.1 eV per atom above the lowest, with another gap and another ranking of the magnetic orders. An order of the 5f electrons can distort a crystal far more here than it really does: in our tests it strained a cubic one by 3.5%.", "r²SCAN puts the filled 5f levels of plutonium too high and the empty ones too low, so the real gap may be much wider than r²SCAN's.", "With spin–orbit coupling a gap in r²SCAN+rVV10 is usually too narrow, so it needn't be nearer the real one than the gap without.", "r²SCAN+rVV10 can choose the wrong magnetic order, or give one to a crystal that really has none."], "caution": "Some of these results are doubtful; see the notes after them.", "values": {"refractive_index_at_long_wavelengths": 2.29, "electronic_permittivity": 5.23, "refractive_index_at_589_nm": 2.37, "refractive_index_at_589_nm_by_polarisation": {"at 47° from c": 2.33, "at 41° from b": 2.39, "at 42° from a": 2.41}, "birefringence_at_long_wavelengths": 0.063, "birefringence_at_589_nm": 0.076, "abbe_number": 16, "onset_of_direct_absorption_at_1_per_μm_eV": 2.86, "onset_above_band_gap_eV": 0.11, "onset_of_direct_absorption_at_10_per_μm_eV": 4.48, "direct_absorption_at_589_nm_per_μm": 0, "efficiency_of_an_ideal_solar_cell_0.5_μm_thick_by_direct_absorption_percent": 5.9}, "structure": {"cell": {"a": 6.473, "b": 6.574, "c": 8.565, "alpha": 89.39, "beta": 71.95, "gamma": 84.98}, "sites": [["Tl", "2i", 0.2355, 0.2483, 0.0652], ["Pu", "2i", 0.2647, 0.2872, 0.5524], ["Si", "2i", 0.2853, 0.7506, 0.3153], ["S", "2i", 0.0857, 0.7696, 0.1629], ["S", "2i", 0.0954, 0.7287, 0.5673], ["S", "2i", 0.4854, 0.5108, 0.7345], ["S", "2i", 0.4871, 0.9942, 0.2898]], "relaxed_in": "r²SCAN+rVV10", "starting_structure": "a calculated one from the Alexandria database"}, "ground_state": {"method": "r²SCAN+rVV10", "program": "dft", "energy_above_hull_meV_per_atom": 0, "magnetic_order": "ferromagnetic", "kind_of_order_is_decided_in_this_method": false}, "notes_on_the_results": {"notes": ["Every transition is moved up by 2.02 eV, which makes the least direct gap 2.82 eV, as in HSE06. The band gap in HSE06 is 2.75 eV, and without phonons nothing is absorbed between the two.", "The transition across r²SCAN+rVV10's least direct gap, at Γ, is forbidden or nearly so: its Kane energy 2|p|²/m is under 0.01 eV. No transition at that point up to 3.0 eV higher has a mean Kane energy of 1 eV.", "Some polarisation reaches 1 per μm at 2.83 eV, and at 3.07 eV all of them do, a spread of 0.24 eV. The first polarisation lies at 29° from b and the last nearly perpendicular to the ab plane, 87° apart.", "Up to 10 eV, the mean ε₂, smoothed by 0.1 eV, has peaks of 0.85 at 3.1 eV and 11 at 7.3 eV.", "Sunlight (AM1.5G) offers 3.6 mA/cm² above the band gap of 2.75 eV, of which a film 500 nm thick on a mirror, with no reflection at its front, absorbs 2.6 by direct transitions. With only the radiative loss of a perfect absorber with that gap, a film's efficiency would be 5.9%. That is as uncertain as the absorption near the edge.", "The shift exceeds the gap that it corrects, so the strength of the absorption near the edge is uncertain. Where that absorption is strong, the index is uncertain too, even at long wavelengths. In a magnet one shift for all transitions is crude, and those within an ion's own shell, which colour many such crystals, are missing. With Tl and Pu, spin–orbit coupling could lower the edge by anything from almost nothing to about 1.2 eV, and no value from this spectrum is corrected for that. If p, d or f levels of Tl and Pu form a band edge, spin–orbit coupling mixes them, which can brighten a weak or forbidden transition, though not one that parity forbids, and can shrink the spread between polarisations. r²SCAN+rVV10 misplaces the f levels of Pu, so the transitions from or to them are unreliable.", "The remaining notes are on the crystal's structure and ground state.", "The crystal's relaxation began in space group P2_1/m with 14 atoms in the primitive cell, and didn't keep that symmetry.", "One compound that might be among its lowest competing phases, Pu₄Si₃S₁₂ (structure by analogy, space group R3c, with 38 atoms in its primitive cell), went uncalculated, so the energy above the hull may be too low.", "The ground state's moments on plutonium are the spins alone, without the orbital moments that spin–orbit coupling brings. The real moments on plutonium, and their order, may be quite different, or they may vanish.", "The magnetic order is undecided, since an order that lay near or below parallel spins in rougher runs has no final run on this structure."]}, "run_times": {"this_property": ["HSE06 single point with band energies, 2 runs (14 atoms, 24 k-points, bands at 5 k-points, spin-polarised): 11 min each on 16 vCPUs (Intel Xeon).", "PBEsol+U single point, 2 runs (14 atoms, 12 k-points, spin-polarised): 21 to 50 s each on 4 vCPUs (Intel Xeon).", "PBEsol+U search for the lowest filling of the orbitals (14 atoms, 12 k-points, spin-polarised, light settings): 92 s on 4 vCPUs (Intel Xeon).", "r²SCAN+rVV10 single point with independent-particle optics, 2 runs (14 atoms, 120 k-points, spin-polarised): 4.1 min (1 k-point for the optics, 46 empty bands) and 38 min (88 empty bands, k·p interpolation between the k-points) on 16 vCPUs (Intel Xeon).", "Together these used 17 vCPU-hours."]}}